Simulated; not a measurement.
{"step": "Mo(NH)(OH)* → Mo(OH)* + NH*", "face": "β-Mo₂N(001)", "about": "Part of a network of reactions for the thermal atomic layer deposition of Mo2N on itself. The slab was cut from the crystal at rev-vdW-DF2's lattice (a = 4.244, c = 7.987 Å), and is 10.3 Å thick, with its lowest 67% of atoms held and Mo and N outermost. In rev-vdW-DF2 it had the lowest surface energy of 12 endings with the film's own formula, of 8 low-index faces that aren't polar, each in its smallest cell. In rev-vdW-DF2's tests of this slab with Cl, CO and an adatom, a finer k-mesh than the energies' moved an energy of adsorption by up to 0.03 eV (1.3%), a wider cell (where the site was the same) by 0.01 eV (0.4%), and more held layers by 0.01 eV (0.6%), where the percentages are of those energies' mean size. In rev-vdW-DF2 3.5% of the bulk crystal's phonon modes are imaginary, down to 125i cm⁻¹, so it may distort, though this slab didn't. By that functional's static energies this ending would take up more N wherever the film is stable, so a lone fragment here binds to a face that would probably be partly covered. Vibrations are taken on a rigid slab, so by the reduced mass the stretch of a bond to one of its N, other than H's, can be a quarter or more too low. The film is taken to be this form of the crystal, though it may grow in another, or be amorphous.", "method": "Plane-wave PAW DFT in our DFT code. rev-vdW-DF2 made the structures and vibrations, from starts that learned potentials proposed, and r²SCAN+rVV10, optB88-vdW and RPBE are single points on those structures. optB88-vdW is close kin to rev-vdW-DF2, so their agreement shows little, and RPBE has no dispersion, so it binds large fragments too weakly. A star marks what is adsorbed. Each fragment is alone in its cell on a clean face, where a film that grows is crowded and rough. Energies are electronic, with no zero-point energy unless they say so. The slab is Mo72N36, with its lowest 72 atoms held, in a cell of 1.08 nm² by 27.5 Å, with a dipole correction. Its k-mesh is 2×2 shifted for structures and 3×3 shifted for energies, which are extrapolated from a Gaussian smearing of 0.2 eV. Each energy had a search for lower electronic states. rev-vdW-DF2's also tested for a magnet, and the other methods have spin only where it found one. Wavenumbers are with the slab held still, so by the reduced mass the stretch of a bond to one of its atoms is too low, by up to about half where that atom is much the lighter. Reactants and products are each at their lowest found, and apart, from runs that aren't among those timed here. Atoms count as bonded within 1.22 times the sum of their covalent radii plus 0.1 Å, and hollows of different stacking aren't told apart.", "search": "The learned potential PET-MAD began 18 scans and 40 guesses with the bonds half made, and refined the lowest, which it also tried at 24 other places. Another learned potential climbed from 32 copies of the lowest tops. DFT tried 2 of the lowest paths, and a lower one may exist. Moves between sites and conformers are taken to be faster than the step. One calculator jumped between all these structures, which is the likely cause of any warning on its trajectory's energy.", "known_errors": ["Against 15 barriers of small molecules on Ru, Rh, Ir and NiAl, derived from measurements (three are those of functionals that match molecular beams, one of them RPBE), the mean absolute error was 0.41 eV (46% of the mean size) in rev-vdW-DF2, 0.50 (55%) in r²SCAN+rVV10, 0.35 (39%) in optB88-vdW and 0.16 (18%) in RPBE. On average rev-vdW-DF2 put the 7 from the gas 0.56 eV (77%) too low, the 5 splittings on the surface 0.29 eV (31%) too low and the 3 recombinations 0.28 eV (22%) too high. In rev-vdW-DF2, 29 differences between them of over 0.2 eV (0.87 on average) were 58% off, and 86% had the right sign. So rev-vdW-DF2 missed our pass mark (0.2 eV and 25%, with differences under 50% off and 85% right in sign). RPBE met it. Trends between faces are barely tested. No measured case had a halogen, a precursor or a large ligand, or was on Mo or a silicide.", "In all 26 whole reactions that were checked against tabulated enthalpies (of metal halides, carbonyls and RuO₄), all four methods put the way from the gaseous precursor to the film too far uphill, by a mean 1.6 to 1.9 eV a molecule (47% to 57% of the mean size). Their spread doesn't show this error, and how it's shared among the steps is unknown.", "A random 162 steps were searched again on PET-MAD alone, about three times as hard and from another seed. In rev-vdW-DF2 its top was over 0.1 eV lower (about 14% of a typical barrier) in 24, and that much higher in 11. Only 10 of the lower ones were converged saddles that lead to the products, and those were at most 0.5 eV lower.", "As a test of the program alone, VASP made r²SCAN+rVV10 single points on the same structures for 1099 steps of smaller fragments without spin. Its barriers differed from our DFT code's by a mean 0.004 eV (0.6% of their mean size), and by at most 0.03."], "outcome": "The top is a saddle that was converged on DFT's forces, with a negative curvature along its mode. DFT relaxations from its two sides gave the structures before and after it. Those could stop at 0.05 eV/Å, so either may be a shelf and no true minimum.", "top_above_the_reactants_eV": {"rev-vdW-DF2": 1.47, "r²SCAN+rVV10": 1.54, "optB88-vdW": 1.42, "RPBE": 1.35, "range": "0.19 eV, 13% of their mean size (0.12 eV without RPBE)"}, "reaction_energy_eV": {"rev-vdW-DF2": 0.72, "r²SCAN+rVV10": 0.89, "optB88-vdW": 0.74, "RPBE": 0.66, "range": "0.23 eV, 31% of their mean size (0.17 eV without RPBE)", "signs": "agree"}, "rates": {"about": "By transition-state theory, at kT/h over the highest in free energy of the top and the two sides, with no tunnelling, diffusion or count of equivalent paths. Where two fragments meet, a constant is per site, and is to be multiplied by both coverages. The adsorbate's atoms vibrate harmonically on a rigid slab, with imaginary modes and those under 50 cm⁻¹ raised to that, which understates the entropy of what is loosely bound.", "°C": [200, 300, 400], "forward": {"rev-vdW-DF2_zero_point_change_to_the_top_eV": -0.07, "rev-vdW-DF2_prefactor_over_the_top_at_300_°C_per_s": "1.3e+14", "log10_rate_constant_per_s": {"rev-vdW-DF2": [-0.8, 1.8, 3.7], "r²SCAN+rVV10": [-1.7, 1.2, 3.2], "optB88-vdW": [-0.3, 2.3, 4.1], "RPBE": [0.4, 2.9, 4.6], "range": [2.1, 1.7, 1.4], "range_without_RPBE": [1.4, 1.1, 0.9]}}, "backward": {"rev-vdW-DF2_zero_point_change_to_the_top_eV": -0.02, "rev-vdW-DF2_prefactor_over_the_top_at_300_°C_per_s": "8.6e+12", "log10_rate_constant_per_s": {"rev-vdW-DF2": [5.2, 6.6, 7.6], "r²SCAN+rVV10": [6.2, 7.4, 8.3], "optB88-vdW": [5.9, 7.2, 8.1], "RPBE": [5.9, 7.1, 8.0], "range": [1.0, 0.8, 0.7], "range_without_RPBE": [1.0, 0.8, 0.7]}}}, "in_rev-vdW-DF2": {"apart": {"Mo(NH)(OH)*": "Mo to 4 Mo; N to 1 Mo; O to 1 Mo", "Mo(OH)*": "Mo to 5 Mo", "NH*": "N to 4 Mo"}, "along_the_path": {"before": {"eV_against_the_top_on_the_structures_mesh": -0.99, "parting_Mo1–N2_Å": 2.03, "bonded": "Mo to 4 Mo and 1 N; N to 2 Mo"}, "top": {"eV_against_the_top_on_the_structures_mesh": 0.0, "parting_Mo1–N2_Å": 2.79, "bonded": "Mo to 4 Mo and 1 N; N to 2 Mo"}, "after": {"eV_against_the_top_on_the_structures_mesh": -0.43, "parting_Mo1–N2_Å": 3.68, "bonded": "Mo to 4 Mo and 1 N; N to 4 Mo"}}, "at_the_top": {"bonds_to_the_slab_Å": {"Mo1–N(s)": [2.03], "Mo1–Mo(s)": [2.5, 2.71, 2.95, 3.09], "N2–Mo(s)": [2.06, 2.13]}, "own_bonds_Å": {"N2–H3": 1.03, "Mo1–O4": 1.9, "O4–H5": 0.97}, "bader_charge_e": -0.67, "bader_charges_e": {"Mo1": 0.8, "N2": -1.26, "H3": 0.37, "O4": -1.14, "H5": 0.57}, "work_function_eV": {"clean": 4.15, "with_it": 4.04}, "d_band_centre_of_the_bonded_atoms_when_clean_eV": -0.3, "largest_move_of_a_slab_atom_Å": 0.45, "wavenumbers_cm-1": "303i 52 58 110 126 230 245 327 338 484 550 661 709 3369 3750", "structure_Å": "Mo1 0.00 0.00 1.54; N2 -2.73 0.27 1.04; H3 -2.99 0.30 2.03; O4 0.48 -0.14 3.37; H5 1.13 -0.65 3.87; Mo(s) -1.90 1.60 -0.30; Mo(s) 1.13 -1.34 -0.25; N(s) -0.39 0.18 -0.45; Mo(s) -2.00 -1.31 -0.19; Mo(s) 1.22 1.68 -0.21"}}, "run_times": ["a search for a fragment's poses with the learned potential PET-MAD (113 atoms): 499 s on 16 vCPUs (AMD EPYC).", "a search for a step's saddles with the learned potential PET-MAD (113 atoms): 1,746 s on 16 vCPUs (Intel Xeon).", "rev-vdW-DF2 search for a saddle and its ends in our DFT code, with the learned potential PET-MAD choosing the steps (113 atoms): 1,170 s on 16 vCPUs (AMD EPYC).", "rev-vdW-DF2 relaxation of a slab in our DFT code (108 atoms): 56 s on 16 vCPUs (AMD EPYC).", "rev-vdW-DF2 single point on a slab in our DFT code, with a search for lower electronic states, 3 runs (108 to 113 atoms): 31 to 1,487 s each on 16 vCPUs (AMD EPYC, Intel Xeon).", "r²SCAN+rVV10 single point on a slab in our DFT code, with a search for lower electronic states, 2 runs (108 to 113 atoms): 227 to 516 s each on 16 vCPUs (AMD EPYC, Intel Xeon).", "optB88-vdW single point on a slab in our DFT code, with a search for lower electronic states, 2 runs (108 to 113 atoms): 95 to 244 s each on 16 vCPUs (Intel Xeon).", "RPBE single point on a slab in our DFT code, with a search for lower electronic states, 2 runs (108 to 113 atoms): 78 to 122 s each on 16 vCPUs (AMD EPYC, Intel Xeon).", "searches for saddles and their ends with a learned potential, and not DFT (113 atoms): 36 s on one shared H100.", "rev-vdW-DF2 force constants of an adsorbate by finite differences in our DFT code (113 atoms): 467 s on 16 vCPUs (AMD EPYC)."]}